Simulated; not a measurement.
{"formula": "Hf12In3Bi", "space_group": "P4/mmm", "property": "orbital make-up of the electronic states", "method": {"name": "r²SCAN, with Löwdin's projections of the states", "program": "our DFT code", "known_error": "In our tests on 61 crystals, our DFT code and VASP agreed within 0.05 eV on a centre and 1 point on a share nine times in ten, but another choice of orbitals often changes a share by 10 to 60% of itself, and typically moves a centre by 0.1 eV, or by 0.3 for an early metal's d and 0.7 for a metal's p."}, "notes": ["Our DFT code projects the states on free atoms' orbitals, made orthogonal by Löwdin's method, and our own script averages over energy, so counts and shares are approximate.", "A shell's centre is the mean energy of the middle 80% of its filled states, over all its element's atoms, and its marks are the means around their 10% and 90% points. Its count includes its share of the bonds, so a formally empty shell has one too.", "Energies are from the Fermi level, and states are counted down to −17 eV. A shell may have gaps between its marks, so its centre is a mean and needn't be a level. Weight in a distant band can pull a mark far out, and the centre too.", "Densities of states are of both spins, and are converged to about 5%, except beside narrow peaks and in dips. Those at the Fermi level are averaged over about 0.1 eV, so beside a steep edge they take in its tail.", "The rest of the states lies in shells that aren't named, such as most elements' outer s, or in no orbital, as between the atoms. Most metals' empty p shells aren't projected on, so their neighbours' counts and shares take in part of that weight.", "These states are calculated without spin–orbit coupling, which would split Bi 6p, Hf 5d and In 5p."], "structure": {"cell": {"a": 4.413, "c": 17.835}, "sites": [["Hf", "1a", 0, 0, 0], ["Hf", "1b", 0, 0, 0.5], ["Hf", "2g", 0, 0, 0.2463], ["Hf", "4i", 0, 0.5, 0.1236], ["Hf", "4i", 0, 0.5, 0.3702], ["In", "1c", 0.5, 0.5, 0], ["In", "2h", 0.5, 0.5, 0.2485], ["Bi", "1d", 0.5, 0.5, 0.5]], "relaxed_in": "r²SCAN", "starting_structure": "a calculated one from the Alexandria database"}, "values": {"filled_shells": {"Hf 5d": {"electrons_per_atom": 3.1, "centre_eV": -1.64, "lower_mark_eV": -4.5, "upper_mark_eV": -0.3}, "In 5s": {"electrons_per_atom": 1.0, "centre_eV": -6.56, "lower_mark_eV": -7.9, "upper_mark_eV": -4.1}, "In 5p": {"electrons_per_atom": 2.5, "centre_eV": -2.74, "lower_mark_eV": -5.1, "upper_mark_eV": -1.0}, "Bi 6s": {"electrons_per_atom": 1.5, "centre_eV": -12.22, "lower_mark_eV": -12.6, "upper_mark_eV": -10.2}, "Bi 6p": {"electrons_per_atom": 3.5, "centre_eV": -4.14, "lower_mark_eV": -5.8, "upper_mark_eV": -1.8}}, "states_at_the_fermi_level_per_eV_per_atom": 0.62, "mean_states_per_eV_per_atom_in_ranges_from_the_fermi_level": {"−1.5 to 0 eV": 0.91, "−0.3 to 0 eV": 0.86, "0 to 0.3 eV": 0.65, "0 to 1.5 eV": 0.77}, "shares_at_the_fermi_level_percent": {"Hf 5d": 82, "In 5p": 5, "Bi 6p": 1, "the rest": 12}, "states_at_the_fermi_level_per_eV_per_atom_of_its_element": {"Hf 5d": 0.68, "In 5s": 0.007, "In 5p": 0.16, "Bi 6s": 0.016, "Bi 6p": 0.15}}, "ground_state": {"method": "r²SCAN", "program": "our DFT code", "energy_above_hull_meV_per_atom": 30, "magnetic_order": "none"}, "notes_on_the_results": {"notes": ["Within 1.5 eV of the Fermi level the density of states, per eV and atom and averaged over about 0.1 eV, is highest (1.37) at +0.55 eV. It stays above half of that from +0.18 to +1.08 eV. Within 1.5 eV of the Fermi level it is lowest (0.20) at +1.35 eV."]}, "run_times": {"this_property": ["Our DFT code, r²SCAN single point with density of states (16 atoms, 192 k-points, 900-point k-mesh for the density of states): 97 s on 16 vCPUs (Intel Xeon)."]}}